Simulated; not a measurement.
{"formula": "TaV2Sb", "space_group": "P4_2/mmc", "property": "orbital make-up of the electronic states", "method": {"name": "r²SCAN, with Löwdin's projections of the states", "program": "our DFT code", "known_error": "In our tests on 61 crystals, our DFT code and VASP agreed within 0.05 eV on a centre and 1 point on a share nine times in ten, but another choice of orbitals often changes a share by 10 to 60% of itself, and typically moves a centre by 0.1 eV, or by 0.3 for an early metal's d and 0.7 for a metal's p."}, "notes": ["Our DFT code projects the states on free atoms' orbitals, made orthogonal by Löwdin's method, and our own script averages over energy, so counts and shares are approximate.", "A shell's centre is the mean energy of the middle 80% of its filled states, over all its element's atoms, and its marks are the means around their 10% and 90% points. Its count includes its share of the bonds, so a formally empty shell has one too.", "Energies are from the Fermi level, and states are counted down to −17 eV. A shell may have gaps between its marks, so its centre is a mean and needn't be a level. Weight in a distant band can pull a mark far out, and the centre too.", "Densities of states are of both spins, and are converged to about 5%, except beside narrow peaks and in dips. Those at the Fermi level are averaged over about 0.1 eV, so beside a steep edge they take in its tail.", "The rest of the states lies in shells that aren't named, such as most elements' outer s, or in no orbital, as between the atoms. Most metals' empty p shells aren't projected on, so their neighbours' counts and shares take in part of that weight.", "These states are calculated without spin–orbit coupling, which would split Sb 5p and Ta 5d."], "caution": "The crystal's structure or ground state is in some doubt; see the notes after the results.", "structure": {"cell": {"a": 4.999, "c": 5.171}, "sites": [["Ta", "2e", 0, 0, 0.25], ["V", "4k", 0.2427, 0.5, 0.5], ["Sb", "2c", 0, 0.5, 0]], "relaxed_in": "r²SCAN", "starting_structure": "a calculated one from the Open Quantum Materials Database"}, "values": {"filled_shells": {"Ta 5d": {"electrons_per_atom": 4.3, "centre_eV": -2.38, "lower_mark_eV": -5.7, "upper_mark_eV": -0.5}, "V 3d": {"electrons_per_atom": 4.0, "centre_eV": -1.36, "lower_mark_eV": -3.7, "upper_mark_eV": -0.3}, "Sb 5s": {"electrons_per_atom": 1.4, "centre_eV": -10.98, "lower_mark_eV": -11.6, "upper_mark_eV": -8.4}, "Sb 5p": {"electrons_per_atom": 3.6, "centre_eV": -4.54, "lower_mark_eV": -6.2, "upper_mark_eV": -2.1}}, "states_at_the_fermi_level_per_eV_per_atom": 0.35, "mean_states_per_eV_per_atom_in_ranges_from_the_fermi_level": {"−1.5 to 0 eV": 1.17, "−0.3 to 0 eV": 0.85, "0 to 0.3 eV": 0.27, "0 to 1.5 eV": 0.66}, "shares_at_the_fermi_level_percent": {"V 3d": 72, "Ta 5d": 20, "Sb 5p": 2, "the rest": 6}, "states_at_the_fermi_level_per_eV_per_atom_of_its_element": {"Ta 5d": 0.28, "V 3d": 0.5, "Sb 5s": 0.002, "Sb 5p": 0.028}}, "ground_state": {"method": "r²SCAN", "program": "our DFT code", "energy_above_hull_meV_per_atom": 70, "magnetic_order": "antiferromagnetic", "kind_of_order_is_decided_in_this_method": false}, "notes_on_the_results": {"notes": ["Within 1.5 eV of the Fermi level the density of states, per eV and atom and averaged over about 0.1 eV, is highest (1.61) at −0.55 eV. It stays above half of that from −2.33 to −0.12 eV, which reaches beyond those 1.5 eV. Within 1.5 eV of the Fermi level it is lowest (0.24) at +0.10 eV.", "The remaining notes are on the crystal's structure and ground state.", "The magnetic order is undecided, since the lowest states are too close to rank with confidence. DFT often gives a metal weak moments that the real one lacks, so this one's may not be real."]}, "run_times": {"this_property": ["Our DFT code, r²SCAN single point with density of states (8 atoms, 7×7×7 k-mesh, 13×13×13 k-mesh for the density of states, spin-polarised): 77 s on 16 vCPUs (AMD EPYC)."]}}